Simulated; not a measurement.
{"formula": "NaTlS3", "space_group": "Cm", "property": "band gap", "method": {"name": "HSE06, without phonons or spin–orbit coupling, but for the values that name the coupling", "program": "dft", "known_error": "In our tests on 56 compounds of Tl, Pb or Bi, HSE06 without spin–orbit coupling missed the measured gap by 0.5 eV on average, and was usually too wide."}, "notes": ["HSE06's band edges were sought on its k-mesh, at points where the ground state's bands lie at or near their edges, and where its own levels pointed to a narrower gap. So a place that symmetry doesn't fix is usually taken from those bands, and is only rough.", "The change that spin–orbit coupling makes to the gap is from HSE06 made self-consistent with it.", "In our tests on 16 gaps under 4 eV, HSE06 with the coupling was 0.2 eV narrower than measured on average, and it can be 1 eV narrower in an ionic crystal.", "Coordinates of k are in the reciprocal axes of the conventional cell."], "values": {"band_gap_eV": 1.93, "gap_type": "indirect", "valence_top_at": "near k = (0.39, 0, 0.35)", "conduction_bottom_at": "near k = (0.75, 0, −0.61)", "least_direct_gap_eV": 2.12, "least_direct_gap_at": "near k = (0.6, 0, 0.37)", "band_gap_with_spin_orbit_eV": 1.72, "least_direct_gap_with_spin_orbit_eV": 1.85}, "structure": {"cell": {"a": 8.555, "b": 7.059, "c": 4.406, "beta": 108.47}, "sites": [["Na", "2a", 0, 0, 0], ["Tl", "2a", 0.4376, 0, 0.68], ["S", "2a", 0.7374, 0, 0.3856], ["S", "4b", 0.2633, 0.2618, 0.1218]], "relaxed_in": "r²SCAN+rVV10", "starting_structure": "a calculated one from the Alexandria database"}, "ground_state": {"method": "r²SCAN+rVV10", "program": "dft", "energy_above_hull_meV_per_atom": 53, "band_gap_eV": 1.33, "band_gap_with_spin_orbit_eV": 1.16, "magnetic_order": "none"}, "run_times": {"this_property": ["HSE06 single point with band energies, 2 runs (5 atoms): 6 s (36 k-points, bands at 5 k-points) and 14 s (147 k-points, bands at 10 k-points) on 16 vCPUs (AMD EPYC).", "HSE06+SOC single point with band energies (5 atoms, 36 k-points, bands at 5 k-points): 46 s on 16 vCPUs (AMD EPYC).", "Together these used 18 vCPU-minutes."]}}